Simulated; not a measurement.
{"formula": "Sc5Pt2Au", "space_group": "Pbam", "property": "Bader charges", "method": {"name": "r²SCAN, with Bader's analysis of the density", "program": "our DFT code", "known_error": "In our tests on over 100 crystals, our DFT code's and VASP's mean charges of an element differed by 0.01 e in the median, and by about 0.3 e at most, in perchlorates, where our DFT code's match a calculation with all the electrons."}, "notes": ["Sites are numbered by element in the order of the structure's list, and are given only where an element's atoms differ by 0.05 e or more.", "A Bader charge is not an oxidation state: in a salt it's usually smaller, and in an alloy it also counts how the atoms share the space.", "Our own script averages the atoms' charges, and gives any maximum of the density on a bond between two like atoms of a non-metal or metalloid to those atoms.", "Electrons between the atoms, as in an electride, count as an atom's unless the density has a maximum there.", "The values leave out spin–orbit coupling."], "structure": {"cell": {"a": 6.268, "b": 11.231, "c": 4.58}, "sites": [["Sc", "2a", 0, 0, 0], ["Sc", "4g", 0.1687, 0.2789, 0], ["Sc", "4h", 0.1718, 0.6061, 0.5], ["Pt", "4h", 0.0763, 0.8468, 0.5], ["Au", "2c", 0, 0.5, 0]], "relaxed_in": "r²SCAN", "starting_structure": "a calculated one from the Alexandria database"}, "values": {"mean_charges_e": {"Sc": 1.53, "Pt": -2.57, "Au": -2.53}, "charges_of_unlike_sites_e": {"Sc1": 1.57, "Sc2": 1.51, "Sc3": 1.53}, "mean_basin_volumes_Å3": {"Sc": 11.8, "Pt": 33.8, "Au": 34.7}}, "ground_state": {"method": "r²SCAN", "program": "our DFT code", "energy_above_hull_meV_per_atom": 97, "magnetic_order": "none"}, "run_times": {"this_property": ["Our DFT code, r²SCAN single point with Bader charges (16 atoms, 288 k-points): 50 s on 16 vCPUs (Intel Xeon)."]}}